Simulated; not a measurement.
{"film": "CoSi2", "face": "CoSi₂(111)", "precursor": "CoCp(CO)2", "co_reactants": ["SiCl4", "H2"], "abbreviations": {"CpH": "cyclopentadiene, C5H6", "Cp": "cyclopentadienyl, C5H5"}, "about": "A calculated cycle of thermal atomic layer deposition (ALD), in growth on one face of the film itself, so it says nothing of nucleation on another material. Its values are calculated, and use a measurement only where they say so. The precursor and the process may never have been tried, and volatility wasn't calculated. * marks an adsorbed species, (g) a gas and (s) a solid. Formulas show which atoms are joined, and no multiple bonds.", "caveat": "In rev-vdW-DF2's tests of this slab with Cl, CO and an adatom, a finer k-mesh than the energies' moved an energy of adsorption by up to 0.02 eV (1.6%), a wider cell (where the site was the same) by 0.01 eV (1.2%), and more held layers by 0.09 eV (7.5%), where the percentages are of those energies' mean size.", "series": ["Thermal ALD on CoSi₂(111) with SiCl4 and then H2, in which the metal's precursor changes", "Thermal ALD on CoSi₂(111) from CoCp(CO)2, in which the co-reactant changes", "Thermal ALD from CoCp(CO)2 and SiCl4 and then H2, in which the film or its face changes"], "conditions": "CoCp(CO)2 at 10 Pa for 2 s, then SiCl4 at 100 Pa for 10 s, then H2 at 100 Pa for 10 s, each followed by 5 s in vacuum.", "method": {"slab": "The slab was cut from the crystal at rev-vdW-DF2's lattice (a = 5.349 Å), and is 10.7 Å thick, with its lowest 50% of atoms held and Si outermost. In rev-vdW-DF2 it had the lowest surface energy of 18 endings of 9 low-index faces that aren't polar, each in its smallest cell, at chemical potentials midway between those of the film's equilibria with its two neighbouring solids.", "dft": "Plane-wave PAW DFT in our DFT code. Each adsorbed fragment and each step was calculated alone on a slab about 11 to 14 Å wide. Learned potentials proposed poses and paths, and rev-vdW-DF2 gave the structures and the adsorbates' harmonic vibrations. r²SCAN+rVV10, optB88-vdW and RPBE are single points on those. optB88-vdW is close kin to rev-vdW-DF2, so their agreement shows little. RPBE has no dispersion, and can leave a molecule unbound on those structures, which acts as a false barrier to its landing, so its kinetics means little for bulky precursors.", "network": "The steps were listed by rule: the loss of each ligand, the scissions of small fragments, chosen transfers of H and of ligands, and the ways to volatile products. A step outside that list may be faster. A metal complex or silane that any of our cycles doses is taken only in the pose in which it lands, even where a step makes it on the face. Some have a form that is lower by 0.2 to about 2 eV, so such a step can be far too slow. A larger ligand breaks down only by the one or two routes that a rough search with the learned potential PET-MAD found easiest, and takes H in one order. That choice matters: for one Ru precursor, adding other cycles' carbon fragments cut the growth 7 to 600 times, and the precursor's own deposition thousands of times.", "rates": "Harmonic transition-state theory, on the adsorbates' own modes less a saddle's lowest, with those under 50 cm⁻¹ raised to that, and ideal gases with their full entropy. There's no tunnelling, and equivalent paths count once. Diffusion and a molecule's landing in its adsorbed state are assumed to have no barrier. An atom joins or leaves a solid, with no barrier, as a bare adatom. On a flat face a lone one usually lies well above the solid, so the last ligand may leave more easily at a real step or island. A metal atom can also do so with one of the face's O, as at a kink, and in a further run with one halogen. Either can give etching, which may or may not be real. Where DFT's layers of a compound film's own elements, or of Al or Zn, gather into islands, atoms also pass straight between those and the solids, which can speed etching as well as growth, though a step's values are a lone adatom's. Other atoms first have to leave theirs.", "simulation": "Our own mean-field rate equations, with 15 sites a nm² and nothing fitted to measurements, ran from the clean face for up to 100 cycles. Residues can go on building up for thousands, so even a growth that isn't marked as still changing may later fall, or stop. By-products never return, one with a metal, Si or B but no C or H leaves no faster than its vapour pressure in that functional allows (where it isn't also a reactant, and the calculated solids and 100 Pa of O2 can make it up; RPBE's is often many powers of ten above the others', and can give false etching), and the face keeps its structure. In a cycle, residues stay on top and block the face, and a solid that their chemical potentials favour is only noted. The precursor was also run by itself, on the steps that all its cycles on this face share, and once more with its metal's carbides, nitrides, oxides and phosphides free to grow and one atomic layer of the film within reach. Any carbon of its own can also become graphite, with no barrier, in a third such run, and in no other. In those three its own O, and its N except on a nitride, are crowded as its other fragments are. No other solid has a surface of its own, so the model can miss the growth of an oxide that ends a real window. The cycles ended sooner only where they repeated exactly, or were very slow to integrate. Any others are marked as still changing if their deposit varied by over 5% plus 0.005 atoms a nm² in the last 30, unless they swing. A swing's mean can depend on the time steps. The metal and each calculated compound of the film's two elements can grow, with no barrier to nucleation or to mixing, though a bare metal atom reaches a compound only through its pure solid, and one atomic layer of the earlier film can react in each cycle, or in the whole of a reactant's run by itself. Many windows rest on that depth. Si or B that nothing takes up stays adsorbed, so its dose limits itself by assumption. Bare foreign adatoms that are under 1e-20 a site name no solid, unless the face also holds islands of them, or bare carbon chains.", "crowding": "A fragment's binding weakens as in DFT's layers of it, or of one with the same two or more atoms other than H, and steeply beyond the densest, which a small cell can make too sharp for a large ligand. Any other, and NH3, is raised by the layer's spreading pressure times its van der Waals footprint, and if it's volatile by at most its binding. Any attraction in DFT's layers is left out, unless single atoms gather into islands. A gas with a calculated vapour pressure counts as volatile above 1e-4 Pa, a sharp switch that can itself start or stop the growth. Only this cycle's own layers lend their curves, so another cycle on this face may crowd the same fragment differently. A molecule that may lie on top of the layer takes almost no room, so one that evaporates slowly can pile up past a layer. A metal complex's saddle is raised as its reactants are, and any other by the mean of its two sides. There are no hydrogen bonds between unlike species, so NH3 and H2O are hindered too much. In 5678 of our rev-vdW-DF2 calculations of a fragment or a saddle in a layer of another, made after this rule was chosen, the mean rise was 0.52 eV, and 0.80 eV by this rule, whose mean error was 0.50 eV (77% of the rises' mean size). 40% of those layers were of O, CO, Cl or F, and 75% on pure metals. A full layer can jam, since a step's products need their whole size in it, which can give a false lack of growth. Growth can be very sensitive to those sizes: making one residue 7% smaller cut one cycle's a hundredfold, and giving fragments that differ only in H their own sizes, in place of one, moved some onsets by over 200 K, in several functionals alike. The model also assumes that H crowds only H, that bare metal atoms crowd only each other, that a co-reactant's own O, N, halogen, Si, B, Al or Zn species crowd only each other (but for O beside a halide or oxide precursor), and that all the rest crowd each other. In DFT's layers those groups do crowd each other. The assumption stands in for a real layer's defects and for reactions on top of it, so the groups' amounts can add up to more than a real face holds. One further run has a single group. Where a layer was calculated in two cells, and its lone fragment binds more strongly in the wider one than in the narrower, that gain is left out, as is any smaller repulsion."}, "checks_against_measurements": ["This model missed our pass mark against published processes (70% of each outcome right, and temperatures within 50 K, better than guessing their median and 75% in order). So did an earlier version, whose cases guided its changes. It ran at its own doses, on flat faces, and is fitted to no case, but wasn't built blind to any. Growth counted, self-limited or not, at any temperature that the paper tried, unless one foreign solid stayed favoured. The figures are rev-vdW-DF2's. Its new cases are too few for a pass. Of 6 processes that grew the metal, it grew it in 3, but all of those are just old cases with one more dose. In 6 that grew an oxide or a nitride, it grew no metal, but nothing else either. For 7 precursors, its temperatures of decomposition were a mean 219 K from the published ones (42% of the absolute temperature; +162 K with its sign), or 120 K (23%; +40 K) if their carbon can become graphite, against 85 K for guessing their median. Many of the published ones are only upper bounds, and one is disputed. On the old cases, which are no test of the changes, it grew the metal in 19 of the 24 that did (RPBE in 4, and rev-vdW-DF2 in 2 if every adsorbate crowds every other), and wrongly in 3 of the 11 that didn't. It was off by 78 K (16%; +58 K) in 18 lowest reported temperatures of growth, against 47 K for guessing, and by 267 K (50%; +255 K) in 8 of decomposition, or 126 K (24%; +37 K) with graphite, against 86 K. Temperatures outside 50 to 650 °C count as those ends, and without graphite 9 of the 15 precursors didn't decompose below 650 °C. Most of the processes that grew the metal burn the ligands of Ru, Rh or Ir, and none confirms the model's growth from a chloride, or of a silicide or an aluminide.", "Against the tabulated enthalpies of 26 whole reactions of 12 precursors (halides, carbonyls and RuO₄), for each molecule of precursor, the mean absolute error was 1.57 eV (47% of the mean size) in rev-vdW-DF2, 1.59 (47%) in r²SCAN+rVV10, 1.94 (57%) in optB88-vdW and 1.76 (52%) in RPBE. Every one was too far uphill in every method, so the methods' spread doesn't show this error. VASP repeated three of them in all but RPBE, and was a further 0.05 to 0.36 eV uphill (2% to 13% of the error). In rev-vdW-DF2, 93 differences between them of over 0.3 eV (5.1 on average) were 15% off, and 95% had the right sign. So rev-vdW-DF2 missed our pass mark (0.5 eV and 15%). For 3 that burn two precursors' ligands, the mean absolute error was 5.53 eV (8.9% of the mean size) in rev-vdW-DF2, 4.46 (7.1%) in r²SCAN+rVV10, 5.67 (9.1%) in optB88-vdW and 4.88 (7.8%) in RPBE. So rev-vdW-DF2 missed our pass mark (the same).", "Against 15 barriers of small molecules on Ru, Rh, Ir and NiAl, derived from measurements (three are those of functionals that match molecular beams, one of them RPBE), the mean absolute error was 0.41 eV (46% of the mean size) in rev-vdW-DF2, 0.50 (55%) in r²SCAN+rVV10, 0.35 (39%) in optB88-vdW and 0.16 (18%) in RPBE. On average rev-vdW-DF2 put the 7 from the gas 0.56 eV (77%) too low, the 5 splittings on the surface 0.29 eV (31%) too low and the 3 recombinations 0.28 eV (22%) too high. In rev-vdW-DF2, 29 differences between them of over 0.2 eV (0.87 on average) were 58% off, and 86% had the right sign. So rev-vdW-DF2 missed our pass mark (0.2 eV and 25%, with differences under 50% off and 85% right in sign). RPBE met it. Trends between faces are barely tested. No measured case had a halogen, a precursor or a large ligand, or was on Mo or a silicide.", "Against 9 binding energies of H, O and small molecules on Ru, Rh and Ir, derived from measurements, the mean absolute error was 0.33 eV (29% of the mean size) in rev-vdW-DF2, 0.49 (43%) in r²SCAN+rVV10, 0.33 (29%) in optB88-vdW and 0.29 (25%) in RPBE. In rev-vdW-DF2, all of them were too strong. RPBE's error is mostly that of NH₃ and two alkanes, which it binds too weakly or not at all. In rev-vdW-DF2, 7 differences between them of over 0.2 eV (0.61 on average) were 25% off, and 100% had the right sign. So rev-vdW-DF2 missed our pass mark (0.2 eV and 25%, with differences under 50% off and 85% right in sign). Trends between faces are barely tested. No measured case had a halogen, a precursor or a large ligand, or was on Mo or a compound."], "this_network": {"fragments": 83, "steps": {"with a saddle": 116, "with no saddle on their lowest proposed path": 3, "with an estimated top": 2, "dropped, since a fragment of theirs falls apart by itself": 2}, "layers": 18}, "how_steps_are_given": "Each functional's list is the reaction energy and the barrier (electronic, in eV), and log10 of the rate constant per second at 200, 300 and 400 °C. All are for the bare face, and count from reactants that lie apart, so crowding changes them. A rate is the constant times each reactant's coverage, and a landing's is for one site at its dose's pressure. The bonds and the prefactor are rev-vdW-DF2's, and the prefactor goes with the electronic barrier at 300 °C. The lists of fastest steps rank only scissions, chosen transfers and desorption, and not additions or most other reverse steps, which may be faster.", "cycle": {"simulation": "rev-vdW-DF2's at 400 °C", "outcome": "self-limited growth, off the film's composition, with solid C favoured", "its last cycle's balance for each Co atom, to two figures, without traces but with side reactions, which an endless supply of gas can make huge": "CoCp(CO)2(g) + 0.07 SiCl4(g) + 0.49 H2(g) → 0.069 Co2Si(s) + 0.86 Co(s) + 0.58 CpH(g) + 0.99 C2H2(g) + 2 CO(g) + 0.28 HCl(g)", "route": "One closed route along that cycle's net flows, for one unit of Co. Others run beside it, so its net reaction needn't be the balance. On balance this route takes up no SiCl4.", "net": {"reaction": "CoCp(CO)2(g) + 1/2 H2(g) → Co(s) + CpH(g) + 2 CO(g)", "electronic energy, and free energy at 200, 300 and 400 °C with each gas at 1 bar, in eV": {"rev-vdW-DF2": [1.75, 0.6, 0.37, 0.14], "r²SCAN+rVV10": [1.68, 0.53, 0.29, 0.07], "optB88-vdW": [1.67, 0.52, 0.28, 0.06], "RPBE": [1.48, 0.33, 0.1, -0.13]}, "agreement": "The functionals agree on the sign at 300 °C, where they differ by up to 0.27 eV, or 104% of its mean size.", "by_other_methods": {"about": "Enthalpy at 298 K, partly from measurement. The gases and the solid's free atoms are in each method, in Gaussians, with rev-vdW-DF2's vibrations. The atoms condense by their elements' measured enthalpies of sublimation (CRC Handbook, 2000), and a compound forms from its elements in rev-vdW-DF2. It has no spin–orbit coupling, whose lowering of a heavy atom would put deposition further downhill. No rate or simulation uses it. Against the tabulated enthalpies of 12 reductions of gaseous halides and oxides by H₂, the mean absolute error was 0.46 eV (20% of the mean size) in ωB97M-V, 0.55 (23%) in ωB97M(2) and 0.35 (15%) in CCSD(T). So ωB97M-V missed our pass mark (0.5 eV and 15%). On the 26 reactions by which the slabs' methods were checked, the mean absolute error was 0.72 eV (21% of the mean size) in ωB97M-V, 0.85 (25%) in ωB97M(2) and 0.32 (9.4%) in CCSD(T). On the 3 that burn ligands, the mean absolute error was 1.68 eV (2.7% of the mean size) in ωB97M-V, 1.68 (2.7%) in ωB97M(2) and 0.32 (2.1%) in CCSD(T) (on the 1 that gave a value). No scored case had Rh or Ir. The double hybrid ωB97M(2) can break down on Ni and Co complexes: it gives 4.0 eV for Ni(CO)4 → Ni + 4 CO, over twice CCSD(T)'s 1.9. No scored case had Co.", "enthalpy_at_25_°C_eV": {"ωB97M-V": -0.13, "ωB97M(2)": 2.96}}}, "doses": [{"dose": "CoCp(CO)2", "sum": "CoCp(CO)2(g) + Co* → Co(s) + Co(cyclo[CCHCHCHCH])* + 2 CO(g) + 1/2 H2(g)", "steps": [{"step": "CoCp(CO)2(g) → CoCp(CO)2*", "rev-vdW-DF2": [-1.32, 0.0, 3.8, 3.7, 3.7], "r²SCAN+rVV10": [-1.62, 0.0, 3.8, 3.7, 3.7], "optB88-vdW": [-1.33, 0.0, 3.8, 3.7, 3.7], "RPBE": [0.05, 0.05, -2.9, -2.6, -2.3]}, {"step": "CoCp(CO)2* → Co(CO)2* + (Cp)*", "note": "Its top is the highest of several saddles.", "rev-vdW-DF2": [-0.91, 0.69, 6.7, 7.9, 8.7], "r²SCAN+rVV10": [-1.05, 0.84, 5.1, 6.5, 7.5], "optB88-vdW": [-0.71, 0.72, 6.3, 7.5, 8.4], "RPBE": [-0.79, 0.81, 5.4, 6.8, 7.7], "bonds_at_the_saddle": "Co–C 2.05 Å", "log10_prefactor": 13.9}, {"step": "(Cp)* → cyclo[CCHCHCHCH]* + H*", "rev-vdW-DF2": [-0.11, 0.85, 5.9, 7.3, 8.3], "r²SCAN+rVV10": [-0.14, 0.95, 4.9, 6.4, 7.6], "optB88-vdW": [-0.13, 0.81, 6.3, 7.7, 8.6], "RPBE": [-0.15, 0.66, 7.9, 9.0, 9.7], "bonds_at_the_saddle": "C–H 1.58 Å", "log10_prefactor": 14.8}, {"step": "Co(CO)2* → Co(CO)* + CO*", "rev-vdW-DF2": [-0.4, 0.05, 12.1, 12.2, 12.3], "r²SCAN+rVV10": [-0.49, 0.02, 12.4, 12.5, 12.5], "optB88-vdW": [-0.44, 0.04, 12.3, 12.4, 12.4], "RPBE": [-0.55, 0.03, 12.4, 12.5, 12.5], "bonds_at_the_saddle": "Co–C 2.34 Å", "log10_prefactor": 12.7}, {"step": "Co(CO)* → Co* + CO*", "rev-vdW-DF2": [0.49, 1.57, -4.2, -1.3, 0.8], "r²SCAN+rVV10": [0.19, 1.36, -1.9, 0.6, 2.4], "optB88-vdW": [0.54, 1.58, -4.2, -1.3, 0.7], "RPBE": [0.53, 1.61, -4.5, -1.6, 0.5], "bonds_at_the_saddle": "Co–C 4.01 Å", "log10_prefactor": 12.5}, {"step": "Co* + cyclo[CCHCHCHCH]* → Co(cyclo[CCHCHCHCH])*", "note": "Its lowest proposed path had no saddle. Any further barrier is the height of a pose on that path over the lowest one.", "rev-vdW-DF2": [-0.5, 0.52, 8.0, 9.0, 9.8], "r²SCAN+rVV10": [-0.36, 0.64, 6.7, 7.9, 8.9], "optB88-vdW": [-0.42, 0.47, 8.5, 9.4, 10.1], "RPBE": [-0.5, 0.47, 8.5, 9.5, 10.1], "log10_prefactor": 13.6}, {"step": "CO* → CO(g)", "times": "2", "rev-vdW-DF2": [1.53, 1.53, 0.5, 3.1, 5.0], "r²SCAN+rVV10": [1.75, 1.75, -1.9, 1.2, 3.3], "optB88-vdW": [1.45, 1.45, 1.3, 3.9, 5.6], "RPBE": [1.16, 1.16, 4.4, 6.4, 7.7], "log10_prefactor": 16.6}, {"step": "2 H* → H2*", "times": "1/2", "rev-vdW-DF2": [0.66, 1.22, 1.5, 3.9, 5.5], "r²SCAN+rVV10": [0.96, 1.37, -0.1, 2.6, 4.4], "optB88-vdW": [0.55, 1.17, 2.0, 4.3, 5.9], "RPBE": [0.55, 1.21, 1.6, 3.9, 5.6], "bonds_at_the_saddle": "H–H 0.77 Å", "log10_prefactor": 14.6}, {"step": "H2* → H2(g)", "times": "1/2", "rev-vdW-DF2": [0.05, 0.05, 11.2, 11.2, 11.1], "r²SCAN+rVV10": [0.04, 0.04, 11.3, 11.3, 11.2], "optB88-vdW": [0.06, 0.06, 11.1, 11.1, 11.0], "RPBE": [-0.01, 0.0, 11.9, 11.7, 11.6], "log10_prefactor": 11.6}, {"step": "Co* → Co(s)", "reaction_energy_eV": {"rev-vdW-DF2": 0.24, "r²SCAN+rVV10": 0.29, "optB88-vdW": 0.21, "RPBE": 0.38}}]}, {"dose": "H2", "sum": "Co(cyclo[CCHCHCHCH])* + H2(g) → Co* + CpH(g)", "steps": [{"step": "Co(cyclo[CCHCHCHCH])* → Co* + cyclo[CCHCHCHCH]*", "note": "Its lowest proposed path had no saddle. Any further barrier is the height of a pose on that path over the lowest one.", "rev-vdW-DF2": [0.5, 1.01, 3.5, 5.5, 6.9], "r²SCAN+rVV10": [0.36, 1.0, 3.7, 5.6, 7.0], "optB88-vdW": [0.42, 0.89, 4.9, 6.6, 7.8], "RPBE": [0.5, 0.97, 4.0, 5.9, 7.2], "log10_prefactor": 14.4}, {"step": "H2(g) → H2*", "rev-vdW-DF2": [-0.05, 0.0, 5.8, 5.7, 5.7], "r²SCAN+rVV10": [-0.04, 0.0, 5.8, 5.7, 5.7], "optB88-vdW": [-0.06, 0.0, 5.8, 5.7, 5.7], "RPBE": [0.01, 0.01, 5.8, 5.7, 5.7]}, {"step": "H2* → 2 H*", "rev-vdW-DF2": [-0.66, 0.56, 5.0, 6.0, 6.7], "r²SCAN+rVV10": [-0.96, 0.4, 6.6, 7.4, 7.9], "optB88-vdW": [-0.55, 0.62, 4.4, 5.5, 6.3], "RPBE": [-0.55, 0.66, 4.0, 5.1, 6.0], "bonds_at_the_saddle": "H–H 0.77 Å", "log10_prefactor": 10.9}, {"step": "cyclo[CCHCHCHCH]* + H* → (Cp)*", "rev-vdW-DF2": [0.11, 0.96, 3.4, 5.2, 6.4], "r²SCAN+rVV10": [0.14, 1.09, 2.0, 4.0, 5.5], "optB88-vdW": [0.13, 0.95, 3.6, 5.3, 6.6], "RPBE": [0.15, 0.81, 5.0, 6.5, 7.6], "bonds_at_the_saddle": "C–H 1.58 Å", "log10_prefactor": 13.6}, {"step": "(Cp)* + H* → CpH*", "rev-vdW-DF2": [-0.12, 0.88, 4.7, 6.3, 7.4], "r²SCAN+rVV10": [-0.03, 1.13, 2.0, 4.1, 5.6], "optB88-vdW": [-0.14, 0.78, 5.8, 7.2, 8.2], "RPBE": [-0.04, 0.67, 6.9, 8.2, 9.0], "bonds_at_the_saddle": "C–H 1.36 Å", "log10_prefactor": 14.1}, {"step": "CpH* → CpH(g)", "rev-vdW-DF2": [1.07, 1.07, 7.9, 9.7, 11.0], "r²SCAN+rVV10": [1.39, 1.39, 4.5, 6.9, 8.6], "optB88-vdW": [0.95, 0.95, 9.1, 10.8, 11.9], "RPBE": [-0.15, 0.0, 13.0, 13.1, 13.1], "log10_prefactor": 19.2}]}]}, "competing_reactions": {"fastest_steps_of_each_reactant_and_ligand": {"CoCp(CO)2*": [{"step": "CoCp(CO)2* → Co(CO)2* + (Cp)*", "values": "as above"}, {"step": "CoCp(CO)2* → CoCp(CO)2(g)", "rev-vdW-DF2": [1.32, 1.32, 5.0, 7.3, 8.9], "r²SCAN+rVV10": [1.62, 1.62, 1.8, 4.7, 6.6], "optB88-vdW": [1.33, 1.33, 5.0, 7.3, 8.9], "RPBE": [-0.05, 0.0, 13.0, 13.1, 13.1], "log10_prefactor": 18.9}, {"step": "CoCp(CO)2* → Co(cyclo[CCHCHCHCH])(CO)2* + H*", "rev-vdW-DF2": [-0.03, 0.79, 5.6, 6.8, 7.7], "r²SCAN+rVV10": [-0.16, 0.64, 7.2, 8.1, 8.8], "optB88-vdW": [0.01, 0.96, 3.8, 5.3, 6.4], "RPBE": [0.11, 1.02, 3.1, 4.8, 5.9], "bonds_at_the_saddle": "C–H 1.38 Å", "log10_prefactor": 13.8}], "SiCl4*": [{"step": "SiCl4* → SiCl4(g)", "rev-vdW-DF2": [0.4, 0.4, 12.0, 12.6, 12.9], "r²SCAN+rVV10": [0.42, 0.42, 11.8, 12.4, 12.8], "optB88-vdW": [0.51, 0.51, 10.9, 11.6, 12.1], "RPBE": [-0.22, 0.0, 13.0, 13.1, 13.1], "log10_prefactor": 16.1}, {"step": "SiCl4* → SiCl3* + Cl*", "rev-vdW-DF2": [-0.87, 1.06, 1.3, 3.2, 4.6], "r²SCAN+rVV10": [-1.03, 1.06, 1.2, 3.1, 4.5], "optB88-vdW": [-0.73, 1.14, 0.4, 2.5, 3.9], "RPBE": [-0.33, 1.4, -2.4, 0.2, 2.0], "bonds_at_the_saddle": "Si–Cl 2.25 Å", "log10_prefactor": 12.5}], "H2*": [{"step": "H2* → H2(g)", "values": "as above"}, {"step": "H2* → 2 H*", "values": "as above"}], "(Cp)*": [{"step": "(Cp)* → cyclo[CCHCHCHCH]* + H*", "values": "as above"}, {"step": "(Cp)* → CHCHCHCHCH*", "rev-vdW-DF2": [-0.07, 0.92, 3.6, 5.2, 6.3], "r²SCAN+rVV10": [-0.16, 0.93, 3.4, 5.1, 6.2], "optB88-vdW": [-0.09, 0.93, 3.5, 5.1, 6.2], "RPBE": [0.03, 1.0, 2.7, 4.5, 5.7], "bonds_at_the_saddle": "C–C 2.15 Å", "log10_prefactor": 13.2}], "CO*": [{"step": "CO* → CO(g)", "values": "as above"}, {"step": "CO* → C* + O*", "rev-vdW-DF2": [1.48, 2.15, -10.5, -6.6, -3.9], "r²SCAN+rVV10": [1.55, 2.27, -11.8, -7.7, -4.8], "optB88-vdW": [1.4, 2.08, -9.8, -6.0, -3.3], "RPBE": [1.83, 2.54, -14.7, -10.0, -6.8], "bonds_at_the_saddle": "C–O 1.89 Å", "log10_prefactor": 12.3}]}, "the_precursor_alone": {"about": "One dose and purge of the precursor on the clean face at 400 °C, in rev-vdW-DF2's simulation.", "gases_given_off_less_taken_up_per_nm2": {"CO(g)": 7.3, "CoCp(CO)2(g)": -3.6, "H2(g)": 3.6, "C2H2(g)": 0.11, "CpH(g)": 0.012}, "left_on_each_nm2": {"cyclo[CCCHCHCH]*": 3.6, "Si*": 1.3}, "one_of_its_routes": "CoSi2(s) + CoCp(CO)2(g) → 2 CoSi(s) + cyclo[CCCHCHCH]* + 2 CO(g) + H2(g)", "steps": [{"step": "CoCp(CO)2(g) → CoCp(CO)2*", "values": "as above"}, {"step": "CoCp(CO)2* → Co(CO)2* + (Cp)*", "values": "as above"}, {"step": "(Cp)* → cyclo[CCHCHCHCH]* + H*", "values": "as above"}, {"step": "cyclo[CCHCHCHCH]* → cyclo[CCCHCHCH]* + H*", "rev-vdW-DF2": [0.09, 1.04, 3.2, 4.9, 6.1], "r²SCAN+rVV10": [0.01, 1.05, 3.1, 4.8, 6.0], "optB88-vdW": [0.13, 1.12, 2.4, 4.2, 5.5], "RPBE": [0.18, 1.0, 3.7, 5.3, 6.4], "bonds_at_the_saddle": "C–H 1.66 Å", "log10_prefactor": 14.1}, {"step": "Co(CO)2* → Co(CO)* + CO*", "values": "as above"}, {"step": "Co(CO)* → Co* + CO*", "values": "as above"}, {"step": "CO* → CO(g)", "times": "2", "values": "as above"}, {"step": "2 H* → H2*", "values": "as above"}, {"step": "H2* → H2(g)", "values": "as above"}, {"step": "Co* → Co(s)", "values": "as above"}, {"step": "CoSi2(s) → CoSi(s) + Si*", "times": "2", "reaction_energy_eV": {"rev-vdW-DF2": 0.13, "r²SCAN+rVV10": 0.12, "optB88-vdW": 0.24, "RPBE": -0.01}}, {"step": "1/2 Co(s) + Si* → 1/2 CoSi2(s)", "times": "2", "reaction_energy_eV": {"rev-vdW-DF2": -0.63, "r²SCAN+rVV10": -0.51, "optB88-vdW": -0.66, "RPBE": -0.47}}]}, "by_thermodynamics": {"about": "Each reactant's most favourable overall reaction by itself or with the film, whatever its rate, among the calculated solids and this network's gases, by rev-vdW-DF2's free energy at 300 °C.", "CoCp(CO)2": {"reaction": "9 CoSi2(s) + CoCp(CO)2(g) → 10 CoSi(s) + SiO2(s) + 7 SiC(s) + 5/2 H2(g)", "electronic energy, and free energy at 200, 300 and 400 °C with each gas at 1 bar, in eV": {"rev-vdW-DF2": [-9.93, -10.2, -10.16, -10.11], "r²SCAN+rVV10": [-10.56, -10.84, -10.8, -10.74], "optB88-vdW": [-10.26, -10.53, -10.5, -10.44], "RPBE": [-6.83, -7.1, -7.07, -7.01]}, "agreement": "The functionals agree on the sign at 300 °C, where they differ by up to 3.73 eV, or 39% of its mean size."}, "SiCl4": "none", "H2": "none"}, "decomposition_in_the_gas": {"method": "Single points in Gaussian bases in our DFT code, on PBE0-D3(BJ) structures, for the single steps that a search with the learned potential OrbMol-v2 found likeliest. Saddles have transition-state theory's rates, and bonds that break without one a ceiling, from rejoining at every collision. The rates are for 10 Pa of the vapour in 100 Pa of N2, and are forward ones alone, so less is lost where the products rejoin. Surfaces, chains and routes of several steps aren't counted, and can be far faster. Against 5 measured rates of silanes' and aluminium alkyls' eliminations at high pressure, the rates were off by a mean factor of 18.1 in ωB97M-V, 19.8 in PBE0-D3(BJ) and 86.0 in r²SCAN-D4. As free-energy barriers, in ωB97M-V, 8 differences between them of over 0.2 eV (0.68 on average) were 29% off, and 100% had the right sign. So ωB97M-V missed our pass mark (tenfold, with differences under 50% off and 85% right in sign). No transition metal's rate was checked, nor the slowing at low pressure. These rates aren't in the simulation.", "CoCp(CO)2": {"fastest_at_400_°C": "CoCp(CO)2 → CoCp(CO) + CO", "doubts": ["Some of these results are doubtful; see the notes after them."], "log10 of a ceiling on the calculated channels' forward rate per second at 200, 300 and 400 °C": {"ωB97M-V": [4.1, 5.4, 6.0], "PBE0-D3(BJ)": [2.8, 4.5, 5.5], "r²SCAN-D4": [-2.6, 1.0, 3.4], "ωB97M(2)": [-14.5, -8.8, -4.8], "CCSD(T)": [-1.1, 2.2, 4.2]}, "notes_on_the_results": {"doubts": ["The fastest channel, CoCp(CO)2 → CoCp(CO) + CO, needs a change of spin, so its real rate may be lower by many powers of ten.", "ωB97M-V's energy of CoCp(CO)2 → CoCp(CO) + CO is 66 kJ/mol below CCSD(T)'s 187 (both electronic), so the main value is unsure.", "The energy of CoCp(CO)2 → CoCp(CO) + CO by ωB97M(2) lies 108 kJ/mol outside the other functionals' 121 to 201 (all electronic). Either side may be wrong."]}}, "SiCl4": {"fastest_at_400_°C": "SiCl4 → SiCl3 + Cl", "log10 of a ceiling on the calculated channels' forward rate per second at 200, 300 and 400 °C": {"ωB97M-V": [-33.7, -25.2, -19.3], "PBE0-D3(BJ)": [-31.8, -23.6, -18.0], "r²SCAN-D4": [-31.6, -23.5, -17.9], "ωB97M(2)": [-33.3, -24.9, -19.1], "CCSD(T)": [-32.7, -24.4, -18.6]}}, "H2": {"fastest_at_400_°C": "H2 → 2 H", "log10 of a ceiling on the calculated channels' forward rate per second at 200, 300 and 400 °C": {"ωB97M-V": [-39.8, -31.6, -25.8], "PBE0-D3(BJ)": [-38.0, -30.1, -24.5], "r²SCAN-D4": [-39.4, -31.3, -25.6], "ωB97M(2)": [-39.8, -31.6, -25.8], "CCSD(T)": [-40.2, -31.9, -26.1]}}}}, "simulated_growth": {"about": "Simulated every 25 °C. Growth is the metal's atoms a nm² in the last cycle, and counts from 0.15. It's unlimited, as in chemical vapour deposition, if it's over 30 or if a dose of the precursor by itself still deposits over a quarter as much after 200 to 1,900 s of it, on the shared steps, which lack any traps or routes that this cycle's add. That deposit may then still be changing, by tenfold or more. What one reactant deposits otherwise is named at about that share, and etching is a net loss of the metal. Such rates assume an endless supply of gas. Self-limited growth needn't be saturated, since the cycle may clear the residues that stop a reactant by itself. A window is where growth is self-limited, the metal's share of the deposit is within 9 at.% of the film's, the precursor doesn't go on depositing with its residues, and no foreign solid is named. One is named only if it's favoured at the end of every dose (in unlimited growth, of the precursor's), among the elements and the incomplete set of compounds, nearly all binary, that were calculated. The face also has to hold over one atom a nm² of each of its foreign elements, even if only in whole ligands, so a solid may be favoured within a window too. Of several, the one that gains most for each of its atoms is named, though another may be more stable. Here the precursor by itself gets up to 2,900 s, which end in up to 600 doses of 2 s. Wherever growth passed those tests as self-limited, up to five cycles were also run with the precursor's dose 100 times as long, and likewise with that of any co-reactant with Al or Zn. The precursor's part of a deposit is its metal, and that co-reactant's is all the rest. Unless that part was then under 4.5 atoms a nm², or under 7.5 times the usual growth, whole runs followed with the dose 10 and 100 times as long, and one that swings gives its mean. A rise from one length to the next is steep if each usual dose's length adds over 0.15 atoms a nm², and over a quarter of the usual growth. Growth doesn't count as self-limited where that part passes 45 atoms a nm² (80 for the precursor on a metal, with a co-reactant of Si or B, or with one of Al or Zn where the precursor alone deposits under 0.15) with or after a steep rise, even if it then levels off. Where the hundredfold dose gave under 45, but over 13.5 and over 22.5 times the usual growth, a dose 1,000 times as long was run too, which counts only if its own rise is steep. All those runs start from the clean face, which a longer dose can poison sooner, so a rise can be missed. The amounts are given up to 400 °C, and not for the further runs. All four functionals put every checked deposition from a halide, a carbonyl or RuO4 too far uphill, by about half of its enthalpy's mean size, so a lack of growth, or etching, may be false even where they agree.", "doubt": "Any metal from the precursor by itself grows at this compound face's rates, though it would soon cover the face, so such growth may be false. The precursor's carbon has no sink in the model's main runs, so any that stays shuts the face, and limits the growth by assumption. A lack of deposition by the precursor alone, or a window's upper end, is therefore no sign that it's stable. In the other limit, if its carbon can also become graphite with no barrier, which may be too easy, the precursor alone first goes on depositing at 375 °C in rev-vdW-DF2. Only bare C atoms and chains become graphite, so any other fragments can jam the face, and delay that by over 100 K.", "rev-vdW-DF2": {"outcomes": {"50 °C": "no growth of CoSi2", "75 to 125 °C": "no growth of CoSi2, with solid SiO2 favoured", "150 to 350 °C": "no growth of CoSi2, with solid C favoured", "375 to 500 °C": "self-limited growth, off the film's composition, with solid C favoured", "525 to 550 °C": "self-limited growth, off the film's composition", "575 to 650 °C": "self-limited growth, off the film's composition; the precursor by itself deposits more if its residues can form Co3C (which is unstable to its elements at 300 °C, and so stands for an impure film)"}, "°C": [100, 150, 200, 250, 300, 350, 400], "Co in a cycle": [0, 0.017, 0, 0.0071, 0.054, 0.081, 0.45], "Si in a cycle": [0, 0.014, 0, 0, 0, 0.012, 0.032], "Co from the precursor alone, with no sink for its carbon": [0, 0, 0, 0, 0, 0, 0], "Co from the precursor alone, if its residues can form solids, and its carbon graphite, with no barrier": [0, 0, 0, 0, 0, 0.094, 1.3], "still_changing_in_the_last_cycle": "300 °C", "earlier_cycles_that_did_grow_where_the_last_doesn't,_if_ten_or_more": {"325 °C": 30, "350 °C": 21}, "C left in broken ligands by its first dose": [17, 15, 12, 11, 13, 15, 18], "at_350_°C_where_the_cycles_give_no_growth": {"left_on_each_nm2": {"Co*": 3.5, "Co(Cp)*": 2.1, "Co(cyclo[CCHCHCHCH])*": 0.42, "cyclo[CCCHCHCH]*": 0.16}, "most_limiting_step": "2 H* → H2*, in the dose and purge of CoCp(CO)2. Its barrier on the bare face is 1.22 eV. Made ten times faster both ways, it raises the growth a few cycles later from 0.081 to 0.13, the most of 22 tried that pile up no residue. Over the last 20 of 200 more cycles the mean growth is 0.13 with that haste, and 0.08 without."}}, "r²SCAN+rVV10": {"outcomes": {"50 °C": "no growth of CoSi2", "75 to 100 °C": "no growth of CoSi2, with solid SiO2 favoured", "125 °C": "no growth of CoSi2, with solid C favoured", "150 °C": "no growth of CoSi2, with solid SiO2 favoured", "175 to 325 °C": "no growth of CoSi2, with solid C favoured", "350 to 500 °C": "self-limited growth, off the film's composition, with solid C favoured", "525 °C": "self-limited growth, off the film's composition", "550 to 650 °C": "self-limited growth, off the film's composition; the precursor by itself deposits more if its residues can form Co3C (which is unstable to its elements at 300 °C, and so stands for an impure film)"}, "°C": [100, 150, 200, 250, 300, 350, 400], "Co in a cycle": [0, 0.017, 0, 0, 0.041, 0.23, 0.83], "Si in a cycle": [0, 0.0099, 0, 0, 0, 0.015, 0.039], "Co from the precursor alone, with no sink for its carbon": [0, 0, 0, 0, 0, 0, 0], "Co from the precursor alone, if its residues can form solids, and its carbon graphite, with no barrier": [0, 0, 0, 0, 0.0055, 0.22, 2.5], "C left in broken ligands by its first dose": [11, 12, 16, 19, 24, 22, 19], "at_325_°C_where_the_cycles_give_no_growth": {"left_on_each_nm2": {"Co(Cp)*": 2.5, "Co*": 2.4, "Co(cyclo[CCHCHCHCH])*": 0.11, "cyclo[CCCHCHCH]*": 0.087}, "most_limiting_step": "cyclo[CCHCHCHCH]* + H* → (Cp)*, in the dose and purge of H2. Its barrier on the bare face is 1.09 eV. Made ten times faster both ways, it raises the growth a few cycles later from 0.087 to 0.14, the most of 24 tried that pile up no residue. Over the last 20 of 200 more cycles the mean growth is 0.14 with that haste, and 0.086 without."}}, "optB88-vdW": {"outcomes": {"50 to 75 °C": "no growth of CoSi2", "100 °C": "no growth of CoSi2, with solid SiO2 favoured", "125 to 325 °C": "no growth of CoSi2, with solid C favoured", "350 to 475 °C": "self-limited growth, off the film's composition, with solid C favoured", "500 to 575 °C": "self-limited growth, off the film's composition", "600 to 650 °C": "self-limited growth, off the film's composition; the precursor by itself deposits more if its residues can form Co3C (which is unstable to its elements at 300 °C, and so stands for an impure film)"}, "°C": [100, 150, 200, 250, 300, 350, 400], "Co in a cycle": [0, 0, 0.0065, 0.044, 0.045, 0.27, 0.96], "Si in a cycle": [0, 0, 0, 0, 0.0062, 0.02, 0.051], "Co from the precursor alone, with no sink for its carbon": [0, 0, 0, 0, 0, 0, 0], "Co from the precursor alone, if its residues can form solids, and its carbon graphite, with no barrier": [0, 0, 0, 0, 0.0053, 0.24, 2.6], "still_changing_in_the_last_cycle": "125 °C", "earlier_cycles_that_did_grow_where_the_last_doesn't,_if_ten_or_more": {"150 °C": 15, "300 °C": 28, "325 °C": 17}, "C left in broken ligands by its first dose": [19, 14, 12, 11, 11, 15, 18], "at_325_°C_where_the_cycles_give_no_growth": {"left_on_each_nm2": {"Co*": 3.1, "Co(Cp)*": 2.3, "cyclo[CCCHCHCH]*": 0.25, "Co(cyclo[CCHCHCHCH])*": 0.16}, "most_limiting_step": "2 H* → H2*, in the dose and purge of CoCp(CO)2. Its barrier on the bare face is 1.17 eV. Made ten times faster both ways, it raises the growth a few cycles later from 0.11 to 0.17, the most of 17 tried that pile up no residue. Over the last 20 of 200 more cycles the mean growth is 0.17 with that haste, and 0.11 without."}}, "RPBE": {"outcomes": {"50 to 650 °C": "no growth of CoSi2"}, "°C": [100, 150, 200, 250, 300, 350, 400], "Co in a cycle": [0, 0, 0, 0, 0, 0, 0], "Si in a cycle": [0, 0, 0, 0, 0, 0, 0], "Co from the precursor alone, with no sink for its carbon": [0, 0, 0, 0, 0, 0, 0], "Co from the precursor alone, if its residues can form solids, and its carbon graphite, with no barrier": [0, 0, 0, 0, 0, 0, 0], "C left in broken ligands by its first dose": [0, 0, 0, 0, 0, 0, 0], "at_400_°C_where_the_cycles_give_no_growth": {"left_on_each_nm2": {"Si*": 7.3}, "most_limiting_step": "CoCp(CO)2* → Co(CO)2* + (Cp)*, in the dose and purge of CoCp(CO)2. Its barrier on the bare face is 0.81 eV. Made ten times faster both ways, it raises the growth a few cycles later from 5.4e-07 to 5.3e-06, the most of 16 tried that pile up no residue. Over the last 20 of 200 more cycles the mean growth is 5.3e-06 with that haste, and 5.4e-07 without."}}, "rev-vdW-DF2, if every adsorbate crowds every other": {"50 to 75 °C": "no growth of CoSi2", "100 to 375 °C": "no growth of CoSi2, with solid C favoured", "400 to 475 °C": "self-limited growth, off the film's composition, with solid C favoured", "500 to 575 °C": "self-limited growth, off the film's composition; the precursor by itself deposits more if its residues can form Co3C (which is unstable to its elements at 300 °C, and so stands for an impure film)", "600 to 650 °C": "growth, off the film's composition; the deposit rises steeply with a longer dose of CoCp(CO)2, to several layers; the precursor by itself deposits more if its residues can form Co3C (which is unstable to its elements at 300 °C, and so stands for an impure film)"}, "rev-vdW-DF2, if a metal atom can join or leave the film with one halogen, as at a kink": {"50 °C": "no growth of CoSi2", "75 to 125 °C": "no growth of CoSi2, with solid SiO2 favoured", "150 to 350 °C": "no growth of CoSi2, with solid C favoured", "375 to 500 °C": "self-limited growth, off the film's composition, with solid C favoured", "525 to 550 °C": "self-limited growth, off the film's composition", "575 to 650 °C": "self-limited growth, off the film's composition; the precursor by itself deposits more if its residues can form Co3C (which is unstable to its elements at 300 °C, and so stands for an impure film)"}}, "one_simulated_cycle": {"about": "Cycle 100 of rev-vdW-DF2's simulation at 400 °C, on each nm². Only the largest amounts are given.", "doses": [{"dose": "CoCp(CO)2", "gases_given_off_less_taken_up": {"CO(g)": 0.9, "H2(g)": 0.8, "CoCp(CO)2(g)": -0.45, "C2H2(g)": 0.12}, "left_after_its_purge": {"Co*": 3.6, "cyclo[CCCHCHCH]*": 1.6, "Co(cyclo[CCHCHCHCH])*": 0.97, "Co(Cp)*": 0.41}, "change_in_solids": {"Co(s)": 0.9}}, {"dose": "SiCl4", "gases_given_off_less_taken_up": {"H2(g)": 0.23, "C2H2(g)": 0.13, "SiCl4(g)": -0.032, "HCl(g)": 0.03}, "left_after_its_purge": {"Co*": 3.6, "cyclo[CCCHCHCH]*": 1.9, "Co(cyclo[CCHCHCHCH])*": 0.9, "Co(Cp)*": 0.15, "CoCl*": 0.076}, "change_in_solids": {"Co(s)": 0.18, "Co2Si(s)": 0.031}}, {"dose": "H2", "gases_given_off_less_taken_up": {"H2(g)": -1.2, "CpH(g)": 0.26, "C2H2(g)": 0.19, "HCl(g)": 0.096, "C2H4(g)": 0.018, "CH3(g)": 0.0078}, "left_after_its_purge": {"Co*": 3.6, "Co(cyclo[CCHCHCHCH])*": 1.1, "cyclo[CCCHCHCH]*": 0.79, "Co(Cp)*": 0.76}, "change_in_solids": {"Co(s)": -0.7}}]}, "simulated_window_up_to_400_°C": {"rev-vdW-DF2": "none", "r²SCAN+rVV10": "none", "optB88-vdW": "none", "RPBE": "none", "agreement": "No functional has one.", "rev-vdW-DF2, if every adsorbate crowds every other": "none", "rev-vdW-DF2, if a metal atom can join or leave the film with one halogen, as at a kink": "none", "self-limited growth, without the window's other conditions": {"rev-vdW-DF2": "375 to 400 °C", "r²SCAN+rVV10": "350 to 400 °C", "optB88-vdW": "350 to 400 °C", "RPBE": "none"}}}